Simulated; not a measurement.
{"formula": "Ag3TcCl7", "space_group": "Cm", "property": "refractive index and optical absorption", "method": {"name": "r²SCAN+rVV10 by independent particles, moved to HSE06's gap, without excitons, local fields, phonons or spin–orbit coupling", "program": "dft", "known_error": "We have no test on magnets, and in our tests on 54 other crystals with direct gaps over 1.2 eV, it missed the refractive index measured below the gap by 3% on average."}, "notes": ["In a magnet one shift for all transitions is crude, and those within an ion's own shell, which colour many such crystals, are missing.", "The onsets share the error of HSE06's gap. In our one test on a magnet of a 4d or 5d metal HSE06's gap was about 2 eV wider than the measured one, and in 44 magnetic insulators of 3d metals it missed by 0.7 eV on average.", "The remaining notes are on the crystal's structure and ground state.", "Without a U, the gap in r²SCAN+rVV10 of a compound with moments on an open d shell can be several times too narrow.", "r²SCAN+rVV10 can choose the wrong magnetic order, or give one to a crystal that really has none."], "caution": "The crystal's structure or ground state is in some doubt; see the notes after the results.", "structure": {"cell": {"a": 8.409, "b": 9.894, "c": 6.294, "beta": 104.31}, "sites": [["Ag", "2a", 0, 0, 0], ["Ag", "4b", -0.0546, 0.253, 0.5296], ["Tc", "2a", 0.4824, 0, 0.0623], ["Cl", "2a", 0.2797, 0, 0.2755], ["Cl", "2a", 0.6768, 0, 0.8534], ["Cl", "2a", 0.9892, 0, 0.5876], ["Cl", "4b", 0.1307, 0.3279, 0.2897], ["Cl", "4b", 0.3315, 0.1739, 0.8493]], "relaxed_in": "r²SCAN+rVV10", "starting_structure": "a calculated one from the Alexandria database"}, "values": {"refractive_index_at_long_wavelengths": 2.22, "electronic_permittivity": 4.94, "refractive_index_at_589_nm": 2.61, "refractive_index_at_589_nm_by_polarisation": {"at 15° from a": 2.47, "at 29° from c": 2.59, "along b": 2.75}, "birefringence_at_long_wavelengths": 0.036, "birefringence_at_589_nm": 0.281, "abbe_number": null, "onset_of_direct_absorption_at_1_per_μm_eV": 2.17, "onset_above_band_gap_eV": 0.15, "onset_of_direct_absorption_at_10_per_μm_eV": 2.27, "direct_absorption_at_589_nm_per_μm": 0.32, "efficiency_of_an_ideal_solar_cell_0.5_μm_thick_by_direct_absorption_percent": 18.6}, "ground_state": {"method": "r²SCAN+rVV10", "program": "dft", "energy_above_hull_meV_per_atom": 59, "magnetic_order": "antiferromagnetic"}, "notes_on_the_results": {"notes": ["Every transition is moved up by 0.96 eV, which makes the least direct gap 2.02 eV, as in HSE06. That is also its band gap.", "The transition across r²SCAN+rVV10's least direct gap is forbidden or nearly so: its Kane energy 2|p|²/m is under 0.01 eV. No transition at that point up to 3.0 eV higher has a mean Kane energy of 1 eV.", "Some polarisation reaches 1 per μm at 2.13 eV, and at 2.22 eV all of them do, a spread of 0.09 eV. The first polarisation lies along b and the last at 25° from a, 90° apart.", "Up to 9 eV, the mean ε₂, smoothed by 0.1 eV, has 5 peaks, of which the lowest in energy and the most prominent are 2.4 at 2.4 eV, 3.1 at 3.6 eV, 3.1 at 4.5 eV and 3.1 at 6.1 eV.", "Light of 589 nm lies above the direct gap, so the index there is the real part of a complex one, which we haven't tested and which can change fast with the wavelength. The mean index doesn't rise from 656 nm to 486, where it is 2.44 and 2.37, so it has no Abbe number.", "Sunlight (AM1.5G) offers 14.1 mA/cm² above the band gap of 2.02 eV, of which a film 500 nm thick on a mirror, with no reflection at its front, absorbs 11.7. With only the radiative loss of a perfect absorber with that gap, a film's efficiency would be 18.6%.", "The remaining notes are on the crystal's structure and ground state.", "The crystal's relaxation moved far from the starting structure."]}, "run_times": {"this_property": ["HSE06 single point with band energies (22 atoms, 18 k-points, bands at 6 k-points, spin-polarised): 2.4 min on 16 vCPUs (Intel Xeon).", "r²SCAN+rVV10 single point with independent-particle optics (22 atoms, 96 k-points, 48-point k-mesh for the optics, 225 bands, k·p interpolation between the k-points, spin-polarised): 2.4 min on 16 vCPUs (Intel Xeon).", "r²SCAN+rVV10 single point with independent-particle optics (22 atoms, 96 k-points, 1 k-point for the optics, 42 empty bands, spin-polarised): 2.6 min on 16 vCPUs (Intel Xeon).", "Together these used 2.0 vCPU-hours."]}}